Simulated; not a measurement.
{"formula": "RbK4Pu3O12", "space_group": "I4/m", "property": "relaxed structure and formation energy", "method": {"name": "r²SCAN+U (U = 1 eV on Pu)", "program": "dft", "known_error": "On 18 oxides and halides of Np and Pu in our tests, each left out of the fit of its elements' energies, it missed measured formation enthalpies by 0.04 eV per atom on average, but, partly against estimated enthalpies, it put some halides 0.05 to 0.27 too low."}, "notes": ["A learned potential took the relaxation's first steps, and DFT finished it. No distortion of lower symmetry was looked for, except any that an order of spins or orbitals brings, so the crystal may be unstable against one.", "The values with spin–orbit coupling rest on a further run, with no atom moved and the spins started along c. All the others leave it out.", "The hull is built from a list of measured and predicted phases of these elements, in the same method. Most of those were relaxed by a learned potential and then loosely by DFT, which in a few left the potential's cell as it was.", "The energies of the metals with a U, and of O₂, F₂ and Cl₂, each have a shift that is fitted to measured formation enthalpies.", "The density takes Pu's mass number as 244.", "A label such as Pu1 counts that element's sites, in the structure's order.", "The formation energy is relative to bcc Rb, bcc K, Pu's fitted energy and O₂'s fitted energy.", "Our list of phases has no other structure of this formula, so none was compared.", "The moments on plutonium are the spins alone, without the orbital moment, which opposes the spin and is usually as large or larger. The real moments on plutonium, and their order, may be quite different, or they may vanish.", "Plutonium has no stable isotope, so this crystal is radioactive.", "The formation energy isn't corrected for spin–orbit coupling.", "In our tests on NpO₂ and PuO₂, the gap in r²SCAN+U was 0.9 to 1.4 eV too narrow (against the measured gaps in McCleskey et al., J. Appl. Phys. 113, 013515, 2013).", "With spin–orbit coupling a gap in r²SCAN+U is usually too narrow, so it needn't be nearer the real one than the gap without.", "r²SCAN+U can choose the wrong magnetic order, or give one to a crystal that really has none.", "With a U, an order of the f orbitals can distort a crystal far more than it really does."], "caution": "Some of these results are doubtful; see the notes after them.", "values": {"formation_energy_eV_per_atom": -2.42, "energy_above_hull_meV_per_atom": 20, "band_gap_eV": 1.33, "gap_is_direct": false, "least_direct_gap_eV": 1.41, "density_g_per_cm3": 5.87, "volume_Å3_per_atom": 16.49, "magnetic_order": "ferromagnetic", "kind_of_order_is_decided_in_this_method": true, "net_moment_μB_per_formula_unit": 5.0, "band_gap_with_spin_orbit_eV": 1.17, "dimensions_of_bonding": 3, "is_polar": false, "nearest_neighbours_Å": {"Pu–O": 1.81, "Rb–O": 2.57, "K–O": 2.84}, "neighbours": {"Rb": "6 O (2 at 2.57 and 4 at 2.58 Å) [RbO₆ octahedron]", "K": "12 O at 2.84 to 3.39 Å [distorted KO₁₂ cuboctahedron]", "Pu1": "6 O (2 at 1.84 and 4 at 2.12 Å, the nearest two 180° apart) [PuO₆ octahedron, uneven bonds]", "Pu2": "6 O (2 at 1.81, 2 at 2.20 and 2 at 2.27 Å, the nearest two 180° apart) [PuO₆ octahedron, uneven bonds]", "O1": "2 Pu at 2.20 Å (180° apart) and 4 K at 3.06 Å", "O2": "1 Pu at 1.84 Å, 1 Rb at 2.57 Å and 4 K at 3.08 Å", "O3": "1 Pu at 1.81 Å, 1 Rb at 2.58 Å and 4 K (2 at 2.86 and 2 at 3.39 Å)", "O4": "2 Pu at 2.12 and 2.27 Å (160° apart) and 4 K (2 at 2.84 and 2 at 3.36 Å)"}, "shortest_distances_of_other_pairs_Å": {"Rb–K": 3.77, "K–Pu": 3.77}, "lowest_mixture_of_other_formulas": [{"formula": "K2Pu2O7", "space_group": "P-1", "share_of_atoms": 0.55, "formation_energy_eV_per_atom": -2.598, "structure_is_by_analogy": true}, {"formula": "RbK2PuO5", "space_group": "Immm", "share_of_atoms": 0.45, "formation_energy_eV_per_atom": -2.247, "structure_is_from": "Alexandria"}], "energy_above_that_mixture_meV_per_atom": 20}, "structure": {"cell": {"a": 8.65, "c": 8.814}, "sites": [["Rb", "2a", 0, 0, 0], ["K", "8f", 0.25, 0.25, 0.25], ["Pu", "2b", 0, 0, 0.5], ["Pu", "4c", 0, 0.5, 0], ["O", "4d", 0, 0.5, 0.25], ["O", "4e", 0, 0, 0.2918], ["O", "8h", 0.0445, 0.2953, 0], ["O", "8h", 0.2592, 0.5432, 0]], "relaxed_in": "r²SCAN+U (U = 1 eV on Pu)", "before_relaxation": {"source": "a calculated one from the Alexandria database", "space_group": "Im-3m", "cell": {"a": 8.824}, "sites": [["Rb", "2a", 0, 0, 0], ["K", "8c", 0.25, 0.25, 0.25], ["Pu", "6b", 0, 0.5, 0.5], ["O", "12d", 0.25, 0, 0.5], ["O", "12e", 0.2906, 0, 0]]}}, "notes_on_the_results": {"notes": ["The crystal's relaxation began in space group Im-3m with 20 atoms in the primitive cell, and didn't keep that symmetry.", "Through its 6 O, each Pu shares corners with 4 Pu (Pu–O–Pu 160 to 180°). That count leaves out Rb and K.", "Occupations of the f shells' natural orbitals, out of 1 for each spin, with U = 1 eV on Pu: Pu2, majority 0.99, 0.97, 0.64, 0.31, 0.29, 0.22, 0.16 and minority 0.53, 0.23, 0.22, 0.14 × 2, 0.07, 0.00; Pu1, majority 0.99, 0.62, 0.45 × 2, 0.25 × 2, 0.20 and minority 0.54, 0.28 × 2, 0.21 × 2, 0.17, 0.00. These 5f orbitals are found without spin–orbit coupling, which would mix them, so the real states are combinations of them.", "The electrons with a U may settle in several states, and this is the lowest that a search found in this cell. The orbitals with a U have less symmetry than the starting structure, and the atoms were free to follow.", "The band gap is indirect, from the zone-boundary point k = (0.5, 0.5, 0.5) to Γ. Both edges of the gap belong to the majority spin. The least direct gap within one spin lies at the zone-boundary point k = (0.5, 0, 0.5). Here k is in the reciprocal axes of the conventional cell."]}, "run_times": {"relaxation_and_ground_state": ["The learned potential PET-OMat, first guess at the structure, which DFT may not use (20 atoms): 9 s on 4 vCPUs (Intel Xeon).", "r²SCAN+U single point, 16 runs (20 atoms): from 26 s to 4.4 min (both of those: 3×3×3 k-mesh, spin-polarised) on 4 vCPUs (Intel Xeon), summing to 26 min.", "r²SCAN+U single point, 13 runs (spin-polarised): from 18 s (20 atoms, 3×3×3 k-mesh) to 7.6 min (40 atoms, 108 k-points) on 16 vCPUs (Intel Xeon), summing to 27 min.", "r²SCAN+U search for the lowest filling of the orbitals, 3 runs (20 atoms, 2×2×2 k-mesh, spin-polarised, light settings): 21 s to 16 min each on 4 vCPUs (Intel Xeon), summing to 24 min.", "r²SCAN+U relaxation, 3 runs (20 atoms, 4×4×4 k-mesh, spin-polarised): from 3.7 min (12 steps) to 23 min (20 steps) on 16 vCPUs (Intel Xeon), summing to 37 min.", "r²SCAN+U single point with band energies, 5 runs (20 atoms, spin-polarised): from 21 s (3×3×3 k-mesh, bands at 14 k-points) to 92 s (216 k-points, bands at 50 k-points) on 16 vCPUs (Intel Xeon), summing to 4.4 min.", "r²SCAN+U+SOC single point with band energies, 2 runs (20 atoms, 3×3×3 k-mesh): 3.3 min (bands at 14 k-points) and 13 min (with a search for the band edges over many further k-points) on 16 vCPUs (Intel Xeon).", "Together these used 26 vCPU-hours."]}}